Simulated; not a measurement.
{"formula": "Yb5Au3", "space_group": "I4/mcm", "property": "optical response and colour of a metal", "method": {"name": "r²SCAN", "program": "dft", "known_error": "In our tests on 21 metals, its reflectance near 633 nm missed the measured one by 4 percentage points in the median, but by 19 to 28 in copper, TiN and AuAl₂, and in an earlier test by 38 in VN."}, "notes": ["The spectrum is that of independent particles, without local fields or spin–orbit coupling. The free electrons' damping isn't calculated, but taken as 0.1 eV. The transitions between bands are smeared by 0.1 eV, and their lifetimes, which would smooth peaks and dips, are left out.", "A reflectance is a flat surface's at normal incidence, and the colour is that of its mirror reflection in daylight. They and ε are means over polarisations. The film is free-standing and has that mean ε, and the sunlight is AM1.5G. The sphere is far smaller than the wavelength, and a value for a range is a mean over photon energy.", "r²SCAN puts the filled d bands of Au too high, so any transitions from them begin too low, in a true metal by some tenths of an eV. Correlation, which makes the electrons of a narrow f band heavier, is left out, so the real plasma energies are probably lower. r²SCAN misplaces the f levels of Yb, so the transitions from or to them are unreliable.", "The lowest plasmon is taken as the first energy at which ε₁ rises through zero with an ε₂ under 2, or under 5 if that zero is sharp. The strongest peak of energy loss can lie far higher. Over 8 eV ε₁ often grazes zero, so the plasmon can be many eV wide, and another zero could have counted. Its energy hasn't been tested against measurement.", "The remaining notes are on the crystal's structure and ground state.", "r²SCAN binds trivalent Yb too weakly, by about 0.6 eV for each Yb atom beyond its usual error, and divalent YbCl₂ by 0.4, in our tests against measurement. It also puts Yb's filled 4f levels too high, which narrows the gap of a compound of divalent Yb or closes it."], "caution": "The crystal's structure or ground state is in some doubt; see the notes after the results.", "values": {"unscreened_plasma_energy_of_free_electrons_eV": 2.29, "least_unscreened_plasma_energy_over_polarisations_eV": 2.08, "polarisation_of_plasmon_and_onset": "across c", "lowest_plasmon_eV": 9.26, "interband_onset_eV": null, "reflectance_percent": {"450 nm": 62, "550 nm": 63, "633 nm": 62, "650 nm": 63}, "permittivity_at_633_nm": {"ε1": -7.8, "ε2": 16}, "interband_ε2": {"0.5 eV": 80, "0.75 eV": 53, "1 eV": 42, "1.25 eV": 33, "1.5 eV": 26, "2 eV": 16, "3 eV": 5.6, "5 eV": 3.3}, "plasmonic_quality_−ε1/ε2_at_633_nm": 0.5, "colour_CIELAB": {"L*": 83, "a*": -1, "b*": 0, "C*": 1}, "sunlight_absorbed_by_an_opaque_piece_percent": 35, "daylight_through_a_10_nm_film_percent": 29, "width_of_hyperbolic_range_eV": 0.0, "absorption_of_a_small_sphere_in_water_um2_per_um3": {"400 to 700 nm": 24, "700 to 1350 nm": 4.8}, "mean_interband_ε2_from_800_to_2500_nm": 45}, "structure": {"cell": {"a": 7.677, "c": 14.061}, "sites": [["Yb", "4c", 0, 0, 0], ["Yb", "16l", 0.1674, 0.6674, 0.1457], ["Au", "4a", 0, 0, 0.25], ["Au", "8h", 0.3679, 0.8679, 0]], "relaxed_in": "r²SCAN", "starting_structure": "a measured one from the Crystallography Open Database"}, "ground_state": {"method": "r²SCAN", "program": "dft", "energy_above_hull_meV_per_atom": 0, "magnetic_order": "none"}, "notes_on_the_results": {"notes": ["The free electrons' plasma energy is 2.29 eV (2.4 across c and 2.1 along c). The plasmon is given for light polarised across c, where the crystal conducts best. That polarisation's ε₁ first rises through zero at 4.08 eV, but with an ε₂ of 2.8 that is too damped to count as a plasmon. With such a loss a zero counts only if its width is under a fifth of its energy, and this one's width is 2.57 eV. The lowest zero that is sharp, or has little loss, is the plasmon at 9.26 eV.", "Up to 8 eV, the mean ε₂ of the transitions between bands has a local peak of 5.8 at 5.8 eV. For light polarised across c, the ε₂ of the transitions between bands is already over 1 at 0.3 eV, the lowest energy that is looked at, so no onset is given. A clear window, in which it stays under 1 just above the plasmon, is looked for only where the plasmon lies under 5 eV.", "Between 0.5 and 5 eV, a small sphere of it in water absorbs with its most prominent peak at 3.59 eV, where its cross-section for each volume is 124 μm² per μm³ and ε is −2.9 + 2.6i for the polarisation that absorbs most. The sphere's plasmon needs ε₁ near −3.5 and a small ε₂.", "From 6.14 eV to 6.45 eV, ε₁ is negative for one polarisation and positive for another, and that is the widest of several such stretches. But to count as hyperbolic it has to be larger in size than ε₂ in both, and no such range is 0.05 eV wide. Within that stretch it comes nearest at 6.26 eV, where ε is −0.48 + 4.1i across c and 0.47 + 4.2i along c.", "The remaining notes are on the crystal's structure and ground state.", "Spin–orbit coupling takes the ground state's density of states at the Fermi level from 0.88 to 2.34 per eV per atom. So large a change may come from a sharp peak, and is then unreliable."]}, "run_times": {"this_property": ["r²SCAN single point with independent-particle optics (16 atoms, 147 k-points, 343 bands, k·p interpolation between the k-points): 7.5 min on 4 vCPUs (AMD EPYC)."]}}